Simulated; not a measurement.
{"formula": "SrAg5In", "space_group": "I-4m2", "property": "Bader charges", "method": {"name": "r²SCAN, with Bader's analysis of the density", "program": "our DFT code", "known_error": "In our tests on over 100 crystals, our DFT code's and VASP's mean charges of an element differed by 0.01 e in the median, and by about 0.3 e at most, in perchlorates, where our DFT code's match a calculation with all the electrons."}, "notes": ["Sites are numbered by element in the order of the structure's list, and are given only where an element's atoms differ by 0.05 e or more.", "A Bader charge is not an oxidation state: in a salt it's usually smaller, and in an alloy it also counts how the atoms share the space.", "Our own script averages the atoms' charges, and gives any maximum of the density on a bond between two like atoms of a non-metal or metalloid to those atoms.", "Electrons between the atoms, as in an electride, count as an atom's unless the density has a maximum there."], "values": {"mean_charges_e": {"Sr": 1.4, "Ag": -0.34, "In": 0.31}, "charges_of_unlike_sites_e": {"Ag1": -0.22, "Ag2": -0.37}, "mean_basin_volumes_Å3": {"Sr": 18.8, "Ag": 21.5, "In": 20.4}}, "structure": {"cell": {"a": 7.27, "c": 5.556}, "sites": [["Sr", "2a", 0, 0, 0], ["Ag", "2c", 0, 0.5, 0.25], ["Ag", "8g", 0.3083, 0.3083, 0], ["In", "2d", 0, 0.5, 0.75]], "relaxed_in": "r²SCAN", "starting_structure": "a calculated one, made by putting other elements into a structure from the Materials Project or the Crystallography Open Database and relaxing it with the learned potential PET-OMat"}, "ground_state": {"method": "r²SCAN", "program": "our DFT code", "energy_above_hull_meV_per_atom": 9, "magnetic_order": "none"}, "notes_on_the_results": {"notes": ["The remaining notes are on the crystal's structure and ground state.", "Another structure of this formula, one from Alexandria in space group Pnma, lies 9 meV per atom below the crystal."]}, "run_times": {"this_property": ["Our DFT code, r²SCAN single point with Bader charges (7 atoms, 9×9×9 k-mesh): 29 s on 4 vCPUs (AMD EPYC)."]}}